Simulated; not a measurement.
{"formula": "TlAm2Cl6", "space_group": "P-31m", "property": "band gap", "method": {"name": "HSE06, without phonons or spin–orbit coupling", "program": "our DFT code"}, "notes": ["HSE06 exaggerates a metal's splitting of the spins, and can make a half-metal of one that really has no such gap, or no moments.", "The calculation keeps the crystal's symmetry, so it could miss a gap that needs orbitals or charges to order, or atoms to pair.", "The remaining notes are on the crystal's structure and ground state.", "Nearly all the compounds of Am from which the hull is built are copies of like elements' compounds, so a missing competing phase is likelier than usual.", "A partly filled 5f shell has several states in r²SCAN, and a calculation can end in one that is up to 0.1 eV per atom above the lowest, with another gap and another ranking of the magnetic orders. In our tests, r²SCAN's volumes for metals with moments on americium ran from 4 to 15% too large. In our tests against measurement, r²SCAN bound trivalent americium too weakly, by about 0.8 eV for each Am atom, and tetravalent by 0.4. So it can make americium divalent where it really isn't.", "The ground state's moments on americium are the spins alone, without the orbital moments that spin–orbit coupling brings. In trivalent americium, the usual kind, the orbital moment cancels the spin, so americium may really have no moment.", "DFT can miss strong correlation in the 5f bands of americium, so the real states at the Fermi level may be quite different.", "Without a U, r²SCAN+rVV10 can turn an insulating oxide or halide with moments into a metal.", "r²SCAN+rVV10 can give a metal moments that are too large, or that the real one lacks, and can choose the wrong order."], "caution": "Some of these results are doubtful; see the notes after them.", "values": {"band_gap_eV": 0.0, "gap_of_one_spin_eV": 5.51}, "structure": {"cell": {"a": 7.356, "c": 6.318}, "sites": [["Tl", "1a", 0, 0, 0], ["Am", "2d", "1/3", "2/3", 0.5], ["Cl", "6k", 0.368, 0, 0.2592]], "relaxed_in": "r²SCAN+rVV10", "starting_structure": "a guess, made by putting other elements into another crystal's structure, with its cell estimated from like compounds, by learned potentials and a fit to DFT's volumes"}, "ground_state": {"method": "r²SCAN+rVV10", "program": "our DFT code", "energy_above_hull_meV_per_atom": 74, "band_gap_eV": 0.0, "band_gap_with_spin_orbit_eV": 0.0, "magnetic_order": "ferromagnetic"}, "repeats": [{"of": "relaxation and ground state", "report": ["VASP relaxed TlAm₂Cl₆ again in r²SCAN+rVV10, from our DFT code's structure but with its own starting spins, with VASP's own PAW files and energies of the elements. Our DFT code's values are in brackets.", "It has space group P-31m, with a = 7.337 Å (7.356 Å), c = 6.329 Å (6.318 Å), and no atom shifted by more than 0.007 Å within the cell.", "Formation energy: −2.183 eV per atom (−2.191).", "Volume: 32.78 Å³ per atom (32.90).", "Gap in HSE06: 0.00 eV (0.00).", "Gap in r²SCAN+rVV10: 0.00 eV (0.00).", "Net moment: 13.00 μB per formula unit (13.00).", "Largest site moment: 6.12 μB (6.15).", "Magnetism: undecided, since the lowest states are too close to rank with confidence. One has opposed spins and no net moment, and the results here are for another, which is ferromagnetic, with a net moment of 13.00 μB per formula unit (μ₀M = 0.514 T). The moments within atomic spheres, whose radii are about 0.4 of each atom's shortest bond and so grow with it, are Am 6.12 μB.", "This is the lowest state found from 12 collinear starts. On the structure relaxed from parallel spins, rougher runs with fewer k-points give the states these energies in meV per Am, by the share of Am–Am pairs that are opposed: parallel, 0; none at 4.24 Å and all at 6.33 Å, +0.1; 1/3 at 4.24 Å and all at 6.33 Å, +8.2; 1/3 at 4.24 Å and none at 6.33 Å, +8.6; all at 4.24 Å and none at 6.33 Å, +37. With each relaxed and with the full k-points, the best other state lies 0.3 meV per Am higher. The list leaves out further states, from +16.7 up.", "For the gap, VASP ran HSE06 on a coarse k-mesh. Its gap is corrected by the change in our DFT code's from that mesh to the ground state's, which is under 0.01 eV."], "run_times": {"this_calculation": ["Our DFT code, HSE06 single point with band energies (9 atoms, 12 k-points, bands at 4 k-points, spin-polarised): 1.9 min on 16 vCPUs (Intel Xeon)."]}}], "notes_on_the_results": {"notes": ["It is a half-metal in HSE06: the minority spin has a gap of 5.51 eV, with the Fermi level about 2.7 eV above the gap's lower edge.", "In r²SCAN+rVV10 it is a half-metal too.", "The remaining notes are on the crystal's structure and ground state.", "Spin–orbit coupling takes the ground state's density of states at the Fermi level from 0.64 to 1.17 per eV per atom. So large a change may come from a sharp peak, and is then unreliable."], "on_the_method": {"known_error": "In our tests HSE06 and r²SCAN disagreed on which magnets are half-metals, as on Co₂MnSi and Co₂FeSi, and we have no test of one spin's gap against measurement."}}, "run_times": {"this_property": ["Our DFT code, HSE06 single point with band energies (9 atoms, 80 k-points, bands at 13 k-points, spin-polarised): 6.9 min on 16 vCPUs (Intel Xeon).", "Our DFT code, HSE06 single point with band energies (9 atoms, 80 k-points, bands at 13 k-points, spin-polarised): 4.7 min on 32 vCPUs (Intel Xeon).", "Our DFT code, PBEsol+U single point, 3 runs (9 atoms, 12 k-points, spin-polarised): 5 to 26 s each on 4 vCPUs (Intel Xeon), summing to 39 s.", "Our DFT code, PBEsol+U search for the lowest filling of the orbitals (9 atoms, 12 k-points, spin-polarised, light settings): 51 s on 4 vCPUs (Intel Xeon).", "Together these used 4.5 vCPU-hours."]}}